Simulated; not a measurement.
{"material": "amorphous La₂O₃", "defect": "interstitial Al", "method": "These results are calculated by density functional theory, in the hybrid HSE06 unless a key names another functional. The film is modelled by 6 periodic cells, with no surface, which were chosen from 9 for a low energy and a wide gap. First the learned potential PET-MAD-S 1.6 quenched them from the melt at about 400 K/ps, with springs to keep hot anions from pairing. r²SCAN then aged each by keeping whichever of over 100 local disturbances lowered it, and r²SCAN+rVV10 relaxed it to zero stress. Plain r²SCAN then relaxed its atoms once more. Each site is a random hollow of a cell. The film only relaxes about the defect, and isn't melted or annealed with it, so an impurity that was there during growth may be bonded otherwise. The search can move the defect by a bond or more, and to another place at each charge. Our plane-wave PAW DFT code relaxed each charge at fixed volume and spin, first in r²SCAN (500 eV) from distorted starts and from the neighbouring charges' structures, and then in HSE06 (450 eV) from the best of those, at Γ. Spin–orbit coupling and zero-point motion are left out. Charged cells have Kumagai and Oba's correction, and vertical levels that of Gake et al., both in our own code, with the film's dielectric constants from perturbation theory in r²SCAN, at Γ in one to three of its cells.", "known_error": "In our tests, mostly on vacancies, H and main-group guests in oxides and nitrides, a site's thermodynamic level in HSE06 moved by 0.05 eV in VASP at the same structures (root mean square), by 0.2 in a cell four times as large, and by 0.2 with 60% more starts, which moved a mean of six sites by 0.1. Most hardly moved, and a few by 1 eV or more. Those starts moved HSE06's vertical levels by 0.4 eV, and formation energies in both HSE06 and r²SCAN by 0.2, apart from two sites in Si₃N₄. Where we compared them, HSE06's gaps of such cells lay from about 1.5 eV under measured ones (SiO₂ and AlN) to about 1 over (Nb₂O₅), so whether a level near an edge is in a real film's gap isn't settled.", "check_against_measurements": "In HSE06, eleven vertical levels in amorphous oxides were 0.9 eV from measured absorption, photoemission and detrapping energies (root mean square), which misses our bar of 0.6, though an absorption also has the attraction that these leave out. The error in a change was 1.2 eV, against 2.1 for predicting none. HSE06's thermodynamic levels in two silicate glasses failed against redox potentials in melts: under 80% of pairs were in order, and changes were worse than predicting none. A melt compensates each charge and these cells don't, and the errors follow the defect's charge, by about 1 eV for each unit.", "definitions": "A level is the Fermi level at which two relaxed charges are equal in energy, whatever barrier lies between them. A vertical level keeps the atoms of its first charge, and has no attraction between electron and hole. Each method's edges are its own highest filled and lowest empty levels of the same cell with nothing added. They can be tail states, and they and the film's own traps can lie on the miscoordinated atoms that a fast quench leaves. U is the level at which a charge gains an electron less that at which it loses one. It is given only at sites where every carrier is on or beside the defect, and the spin on the Al changes in both steps with no bond between anions made or broken, so its mean needn't be the difference of the mean levels. A carrier counts as spread if under about half of it lies in a sphere of 15 atoms' volume. So small a cell can't hold a shallow, hydrogen-like state. A state with no unpaired electron is spin-restricted. Each method has its own state of each charge, which is the lowest that it found, except that one with a spread carrier has to be 0.7 eV lower to count, and one with a carrier trapped elsewhere 0.5 eV. Charges that weren't tried can be lower, as the film itself can trap further carriers. A bond is any contact within 0.45 Å of the covalent radii's sum that no third atom bridges at over 80°. Formation energies have the Fermi level at the method's own valence edge, and exchange atoms with fcc Al. They leave out what the glass itself gained, where undoing the defect shows a gain. If the Al held all the change, its formal valence would be the charge. An atom's spin or share is that in its Voronoi cell.", "charges_tried": ["+3", "+2", "+1"], "site": "3 of 6", "place_angstrom": [4.49, 8.99, 9.77], "the_host_cells_atoms_by_number_of_bonds_in_r2scan": {"La": {"5": 4, "6": 26, "7": 11, "8": 1}, "O": {"3": 3, "4": 49, "5": 10, "6": 1}}, "structure_before_relaxing_made_from_the_r2scan_host": {"lattice_angstrom": [[12.016, 0.162, -0.108], [0.164, 12.496, -0.089], [-0.107, -0.09, 12.37]], "positions_angstrom": {"La1": [8.09, 1.04, 2.44], "La2": [10.42, 8.41, 5.29], "La3": [-0.1, 2.39, 2.33], "La4": [3.98, 11.62, 10.92], "La5": [6.99, 3.82, 8.95], "La6": [6.84, 1.63, 11.67], "La7": [10.46, 0.33, 5.22], "La8": [6.87, 6.96, 11.58], "La9": [8.24, 8.17, 2.29], "La10": [6.95, 2.65, 5.37], "La11": [9.88, 7.03, 9.17], "La12": [1.73, 8.96, 7.64], "La13": [0.61, 5.46, 6.5], "La14": [4.09, 5.59, 7.23], "La15": [5.44, 10.59, 2.0], "La16": [4.31, 4.54, 11.42], "La17": [10.5, 10.83, 1.85], "La18": [5.06, 8.24, 4.88], "La19": [2.74, 5.06, 3.24], "La20": [1.53, 2.1, 5.25], "La21": [10.28, 0.56, 11.14], "La22": [1.36, 2.12, 11.33], "La23": [0.82, 9.83, 11.17], "La24": [10.09, 4.97, 3.71], "La25": [1.81, 8.53, 3.94], "La26": [10.39, 3.1, 8.25], "La27": [7.29, 0.26, 8.06], "La28": [10.23, 10.38, 8.37], "La29": [7.69, 10.49, 11.68], "La30": [0.91, -0.04, 8.38], "La31": [6.61, 9.13, 8.41], "La32": [4.17, 1.62, 1.96], "La33": [3.94, 2.12, 8.11], "La34": [3.46, 7.8, 0.71], "La35": [1.84, 11.6, 1.88], "La36": [6.62, 4.45, 1.97], "La37": [7.77, 6.21, 6.21], "La38": [7.89, 10.69, 4.97], "La39": [4.38, 11.75, 5.57], "La40": [9.56, 4.2, 12.11], "La41": [11.58, 7.22, 1.03], "La42": [1.01, 6.06, 10.17], "O43": [9.82, 9.05, 0.65], "O44": [1.26, 7.61, 11.94], "O45": [11.86, 8.51, 9.18], "O46": [8.92, 2.59, 10.29], "O47": [5.72, 7.41, 7.06], "O48": [6.34, 10.86, 6.94], "O49": [0.58, 9.56, 2.28], "O50": [10.22, 6.06, 5.81], "O51": [6.15, 2.35, 3.12], "O52": [3.91, 8.79, 2.81], "O53": [0.32, 0.38, 3.64], "O54": [2.62, 3.73, 6.58], "O55": [11.26, 2.4, 12.38], "O56": [11.62, 11.53, 9.78], "O57": [3.37, 6.47, 4.98], "O58": [8.02, 0.51, 4.67], "O59": [4.53, 4.22, 9.1], "O60": [2.13, 6.62, 8.14], "O61": [2.72, 0.95, 9.76], "O62": [5.93, 1.59, 9.54], "O63": [8.09, 8.43, 10.17], "O64": [5.25, 2.86, 0.33], "O65": [6.81, 4.64, 11.18], "O66": [5.87, 10.48, 10.16], "O67": [5.72, 10.38, 4.26], "O68": [11.59, 5.16, 8.44], "O69": [8.32, 2.35, 7.31], "O70": [7.88, 10.73, 2.4], "O71": [11.08, 4.86, 1.6], "O72": [0.34, 4.13, 4.52], "O73": [11.8, 1.82, 9.55], "O74": [8.12, 6.11, 1.14], "O75": [1.67, 6.81, 2.33], "O76": [3.26, 9.58, 5.79], "O77": [7.74, 4.77, 4.2], "O78": [6.17, 4.46, 6.73], "O79": [0.59, 7.74, 5.82], "O80": [8.89, 12.37, 12.69], "O81": [10.71, 6.13, 11.22], "O82": [5.46, 1.21, 6.56], "O83": [3.86, 12.18, 3.16], "O84": [8.54, 5.4, 8.36], "O85": [1.99, 4.29, 11.29], "O86": [2.57, 0.61, 6.73], "O87": [9.27, 11.73, 6.82], "O88": [14.35, 10.63, 9.37], "O89": [2.57, 0.74, 0.43], "O90": [5.75, -0.14, 0.42], "O91": [3.02, 10.16, 12.54], "O92": [4.43, 5.47, 1.65], "O93": [7.6, 8.12, 4.58], "O94": [12.02, 11.83, 0.25], "O95": [8.65, 11.66, 9.81], "O96": [4.6, 6.82, 11.29], "O97": [10.21, 10.54, 4.2], "O98": [9.96, 2.22, 3.42], "O99": [6.44, 8.77, 0.72], "O100": [10.35, 7.37, 3.17], "O101": [0.09, 10.6, 7.09], "O102": [2.34, 2.74, 2.95], "O103": [8.15, 2.97, 0.99], "O104": [11.69, 1.76, 6.62], "O105": [8.92, 8.48, 7.31], "Al106": [4.49, 8.99, 9.77]}}, "gap_in_hse06_ev": 4.67, "gap_in_r2scan_ev": 3.67, "levels": [{"charges": "+3/+2", "above_valence_edge_in_hse06_ev": 4.44, "below_conduction_edge_in_hse06_ev": 0.23, "above_valence_edge_in_r2scan_ev": 3.66}, {"charges": "+2/+1", "above_valence_edge_in_hse06_ev": 3.5, "below_conduction_edge_in_hse06_ev": 1.16, "above_valence_edge_in_r2scan_ev": 2.84}, {"charges": "+3/+1", "above_valence_edge_in_hse06_ev": 3.97, "below_conduction_edge_in_hse06_ev": 0.7, "above_valence_edge_in_r2scan_ev": 3.25}], "vertical_levels": [{"from_charge": "+2", "to_charge": "+3", "above_valence_edge_in_hse06_ev": 1.7, "below_conduction_edge_in_hse06_ev": 2.97}, {"from_charge": "+1", "to_charge": "+2", "above_valence_edge_in_hse06_ev": 2.43, "below_conduction_edge_in_hse06_ev": 2.24}], "u_by_charge_in_hse06_ev": {"+2": -0.93}, "states_in_hse06": [{"charge": "+3", "unpaired_electrons": 0, "lowest_of_the_charges_tried_at_fermi_levels": "below 3.97 eV", "formation_energy_in_r2scan_ev": -9.21, "correction_included_in_hse06_ev": 0.6, "bonds_of_the_added_Al": "O at 1.77, O at 1.78, O at 1.79, O at 1.82 Å", "unpaired_electrons_tried_in_either_method": [0], "starts": {"HSE06": 1, "r²SCAN": 9}, "largest_force_ev_per_angstrom": 0.029, "relaxed_positions_of_atoms_that_moved_over_0.15_angstrom": {"La4": [4.25, 12.07, 10.91], "La30": [0.81, 0.09, 8.22], "La34": [3.33, 7.63, 0.97], "O49": [0.74, 9.67, 2.33], "O56": [11.81, 11.5, 9.78], "O61": [2.62, 0.87, 9.66], "O62": [5.68, 1.15, 9.68], "O64": [5.14, 2.86, 0.16], "O66": [5.56, 9.95, 10.31], "O88": [14.82, 9.77, 9.6], "O89": [2.73, 0.64, 0.29], "O90": [5.89, -0.14, 0.29], "O91": [3.46, 9.86, 12.3], "O96": [4.42, 7.33, 11.13], "Al106": [4.11, 9.06, 10.8]}}, {"charge": "+2", "unpaired_electrons": 1, "carriers": "on or beside the defect", "formation_energy_in_r2scan_ev": -5.55, "correction_included_in_hse06_ev": 0.36, "bonds_of_the_added_Al": "O at 1.77, O at 1.77, O at 1.78 Å", "atoms_with_most_spin": [{"atom": "Al106", "spin": 0.46}], "other_minima": [{"uncorrected_energy_over_this_in_hse06_ev": -0.44, "unpaired_electrons": 1, "carriers": "some trapped elsewhere in the film"}], "unpaired_electrons_tried_in_either_method": [1], "starts": {"HSE06": 2, "r²SCAN": 18}, "largest_force_ev_per_angstrom": 0.037, "relaxed_positions_of_atoms_that_moved_over_0.15_angstrom": {"La4": [3.93, 11.69, 11.1], "La30": [0.81, 0.1, 8.24], "La31": [6.78, 9.07, 8.28], "La34": [3.32, 7.8, 0.89], "O47": [5.9, 7.35, 6.96], "O49": [0.64, 9.65, 2.4], "O61": [2.65, 0.78, 9.72], "O65": [6.69, 4.78, 11.12], "O66": [5.51, 9.83, 10.32], "O88": [14.75, 9.81, 9.75], "O90": [5.76, -0.27, 0.19], "O95": [8.54, 11.52, 9.77], "O96": [4.32, 7.23, 11.11], "O101": [0.23, 10.59, 7.18], "Al106": [4.19, 8.67, 10.08]}}, {"charge": "+1", "unpaired_electrons": 0, "carriers": "on or beside the defect", "lowest_of_the_charges_tried_at_fermi_levels": "above 3.97 eV", "formation_energy_in_r2scan_ev": -2.71, "correction_included_in_hse06_ev": 0.11, "bonds_of_the_added_Al": "O at 1.84, O at 1.85, O at 1.86 Å", "other_minima": [{"uncorrected_energy_over_this_in_hse06_ev": 0.09, "unpaired_electrons": 0}], "unpaired_electrons_tried_in_either_method": [0, 2], "starts": {"HSE06": 2, "r²SCAN": 20}, "largest_force_ev_per_angstrom": 0.037, "relaxed_positions_of_atoms_that_moved_over_0.15_angstrom": {"La4": [3.92, 11.59, 11.08], "La8": [6.78, 7.07, 11.57], "La14": [4.16, 5.73, 7.34], "La23": [0.72, 9.73, 11.26], "La30": [0.81, 0.09, 8.24], "La31": [6.72, 9.07, 8.29], "La34": [3.3, 7.82, 0.89], "O44": [1.16, 7.57, 12.05], "O47": [5.97, 7.34, 6.87], "O49": [0.64, 9.65, 2.42], "O60": [2.01, 6.52, 8.14], "O61": [2.66, 0.77, 9.72], "O65": [6.69, 4.79, 11.12], "O66": [5.5, 9.83, 10.35], "O88": [14.73, 9.8, 9.83], "O90": [5.75, -0.27, 0.19], "O91": [3.06, 10.21, 12.77], "O95": [8.53, 11.54, 9.76], "O96": [4.31, 7.22, 11.2], "O101": [0.26, 10.56, 7.22], "O105": [9.08, 8.45, 7.34], "Al106": [4.21, 8.55, 9.94]}}]}